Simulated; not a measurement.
{"formula": "Ba2ScPuO6", "space_group": "Fm-3m", "property": "relaxed structure and formation energy", "method": {"name": "r²SCAN", "program": "dft", "known_error": "On compounds of Pa to Cm in our tests, with or without rVV10, it missed over 50 measured formation enthalpies by 0.07 to 0.08 eV per atom and 147 volumes by 2.2% on average."}, "notes": ["A learned potential took the relaxation's first steps, and DFT finished it. No distortion of lower symmetry was looked for, except any that an order of spins or orbitals brings, so the crystal may be unstable against one.", "The values with spin–orbit coupling rest on a further run, with no atom moved and the spins started along c. All the others leave it out. With Pa to Cm we haven't tested the coupling's effect on the formation energy against measurement, and it can differ much between functionals and between programs.", "The hull is built from a list of measured and predicted phases of these elements, in the same method. Most of those were relaxed by a learned potential and then loosely by DFT, which in a few left the potential's cell as it was.", "In our tests the cohesive energies of 22 transition metals missed by 0.4 eV per atom on average, and a compound carries its elements' errors in proportion.", "In our tests the cohesive energies of Th to Cm missed by up to 1 eV per atom.", "The density takes Pu's mass number as 244.", "The formation energy is relative to bcc Ba, hcp Sc (ferromagnetic in r²SCAN, unlike the real metal; the moments lower that metal by about 40 meV per Sc atom), distorted δ-Pu (not its usual form, antiferromagnetic in r²SCAN, unlike the real metal) and O₂ molecules.", "Our list of phases has no other structure of this formula, so none was compared.", "A partly filled 5f shell has several states in r²SCAN, and a calculation can end in one that is up to 0.1 eV per atom above the lowest, with another gap and another ranking of the magnetic orders.", "The moments on plutonium are the spins alone, without the orbital moment, which opposes the spin and is usually as large or larger. The real moments on plutonium, and their order, may be quite different, or they may vanish.", "Plutonium has no stable isotope, so this crystal is radioactive.", "r²SCAN can choose the wrong magnetic order, or give one to a crystal that really has none."], "caution": "Some of these results are doubtful; see the notes after them.", "structure": {"cell": {"a": 8.469}, "sites": [["Ba", "8c", 0.25, 0.25, 0.25], ["Sc", "4a", 0, 0, 0], ["Pu", "4b", 0.5, 0.5, 0.5], ["O", "24e", 0.2487, 0, 0]], "relaxed_in": "r²SCAN", "before_relaxation": {"source": "a calculated one from the Alexandria database", "space_group": "Fm-3m", "cell": {"a": 8.534}, "sites": [["Ba", "8c", 0.25, 0.25, 0.25], ["Sc", "4a", 0, 0, 0], ["Pu", "4b", 0.5, 0.5, 0.5], ["O", "24e", 0.2493, 0, 0]]}}, "values": {"formation_energy_eV_per_atom": -3.372, "energy_above_hull_meV_per_atom": 0, "cohesive_energy_eV_per_atom": 6.21, "band_gap_eV": 0.9, "gap_is_direct": true, "least_direct_gap_eV": 0.9, "density_g_per_cm3": 7.21, "volume_Å3_per_atom": 15.19, "magnetic_order": "ferromagnetic", "kind_of_order_is_decided_in_this_method": false, "net_moment_μB_per_formula_unit": 3.0, "formation_energy_with_spin_orbit_eV_per_atom": -3.408, "band_gap_with_spin_orbit_eV": 0.84, "dimensions_of_bonding": 3, "is_polar": false, "nearest_neighbours_Å": {"Sc–O": 2.11, "Pu–O": 2.13, "Ba–O": 2.99}, "neighbours": {"Ba": "12 O at 2.99 Å [BaO₁₂ cuboctahedron]", "Sc": "6 O at 2.11 Å [ScO₆ octahedron]", "Pu": "6 O at 2.13 Å [PuO₆ octahedron]", "O": "1 Sc at 2.11 Å, 1 Pu at 2.13 Å and 4 Ba at 2.99 Å"}, "shortest_distances_of_other_pairs_Å": {"Ba–Sc": 3.67, "Ba–Pu": 3.67}, "lowest_mixture_of_other_formulas": [{"formula": "Ba3Sc2PuO9", "space_group": "P-3m1", "share_of_atoms": 0.75, "formation_energy_eV_per_atom": -3.352, "structure_is_from": "Alexandria"}, {"formula": "BaPuO3", "space_group": "Pnma", "share_of_atoms": 0.25, "formation_energy_eV_per_atom": -3.34, "structure_is_from": "the Materials Project"}], "energy_above_that_mixture_meV_per_atom": -23}, "notes_on_the_results": {"notes": ["Through its 12 O, Ba shares faces with 6 Ba, 4 Sc and 4 Pu, and corners with 12 Ba. Through its 6 O, Sc shares faces with 8 Ba, and corners with 6 Pu. Through its 6 O, Pu shares faces with 8 Ba, and corners with 6 Sc.", "The relaxed crystal is itself among the listed phases, one built by analogy with a form of Ba₂ScUO₆.", "The magnetic order is undecided, since the lowest states are too close to rank with confidence.", "The band gap is direct, at L. Both edges of the gap belong to the majority spin. r²SCAN puts the filled 5f levels of plutonium too high and the empty ones too low, so the real gap may be much wider than r²SCAN's, as it was by 1.5 to 2 eV in our tests of three dioxides."]}, "run_times": {"relaxation_and_ground_state": ["The learned potential PET-OMat, first guess at the structure, which DFT may not use (10 atoms): 10 s on 4 vCPUs (AMD EPYC).", "r²SCAN single point, 15 runs: from 6 s (10 atoms, 5×5×5 k-mesh, light settings) to 43 s (10 atoms, 9×9×9 k-mesh, spin-polarised) on 4 vCPUs (Intel Xeon), summing to 6.0 min.", "r²SCAN single point, 10 runs (spin-polarised): from 9 s (10 atoms, 108 k-points, light settings) to 2.9 min (20 atoms, 54 k-points, light settings) on 16 vCPUs, summing to 7.6 min.", "r²SCAN relaxation, 3 runs (spin-polarised): from 18 s (10 atoms, 7×7×7 k-mesh, 4 steps) to 96 s (20 atoms, 196 k-points, 6 steps) on 16 vCPUs, summing to 2.5 min.", "r²SCAN single point with band energies (10 atoms, 7×7×7 k-mesh, bands at 103 k-points, spin-polarised): 21 s on 16 vCPUs (Intel Xeon).", "r²SCAN single point with band energies, 3 runs (10 atoms, spin-polarised): from 29 s (108 k-points, bands at 14 k-points) to 55 s (7×7×7 k-mesh, bands at 18 k-points) on 4 vCPUs (Intel Xeon), summing to 2.3 min.", "r²SCAN+SOC single point with band energies (10 atoms, 108 k-points, bands at 14 k-points): 2.8 min on 16 vCPUs (Intel Xeon).", "Together these used 4.1 vCPU-hours."]}}